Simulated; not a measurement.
{"formula": "Sr2SnSeS3", "space_group": "Ama2", "property": "dielectric response", "method": {"name": "r²SCAN perturbation theory for the field, and r²SCAN+rVV10 finite displacements for the vibrations, at 0 K", "program": "dft", "known_error": "In our tests against measurements, in r²SCAN, electronic permittivities of main-group and closed-shell compounds were typically 4% too high (65 crystals), and static ones under 20 were 4% off (85, mostly measured at room temperature)."}, "notes": ["The indices and the reflectance, at normal incidence, hold well below the gap and above the vibrations, and the polarisability is by Clausius and Mossotti's relation. A single permittivity is a mean over directions, and the single index and the reflectance follow from the mean electronic permittivity. The principal indices are listed lowest first, and the birefringence is their spread.", "Tensors have x along a and y in the plane of a and b, and a Born tensor is that of the atom at its site's listed position, with a row for each direction of the field. An element's sites are numbered in the structure's order.", "The listed frequencies are harmonic, at Γ and transverse, with each degenerate set given once. Stability away from Γ wasn't calculated.", "The static permittivity is for a cell that keeps its shape, so it leaves out any part from a piezoelectric strain.", "The values leave out spin–orbit coupling.", "The remaining notes are on the crystal's structure and ground state.", "The gap in r²SCAN+rVV10 is typically 20 to 30% too narrow, by our tests."], "structure": {"cell": {"a": 9.982, "b": 10.459, "c": 7.426}, "sites": [["Sr", "4a", 0, 0, 0], ["Sr", "4b", 0.25, 0.1976, 0.4287], ["Sn", "4b", 0.25, 0.2711, 0.9441], ["Se", "4b", 0.25, 0.0567, 0.7784], ["S", "4b", 0.25, 0.4383, 0.7232], ["S", "8c", 0.0549, 0.2684, 0.1337]], "relaxed_in": "r²SCAN+rVV10", "starting_structure": "a calculated one, made by putting other elements into a structure from the Materials Project or the Crystallography Open Database and relaxing it with the learned potential PET-OMat"}, "values": {"static_permittivity": 10.7, "electronic_permittivity": 5.0, "ionic_permittivity": 5.66, "refractive_index": 2.24, "principal_refractive_indices": [2.209, 2.237, 2.26], "birefringence": 0.051, "reflectance_below_the_gap": 0.146, "electronic_polarisability_Å3_per_formula_unit": 26.4, "static_permittivity_tensor": [[10.2, 0, 0], [0, 11.4, 0], [0, 0, 10.4]], "electronic_permittivity_tensor": [[4.88, 0, 0], [0, 5.0, 0], [0, 0, 5.11]], "born_charges_e": [{"site": "Sr1", "mean": 2.44, "tensor": [[2.71, 0.42, 0], [0.11, 2.48, 0], [0, 0, 2.12]]}, {"site": "Sr2", "mean": 2.55, "tensor": [[2.26, 0, 0], [0, 2.33, 0.19], [0, -0.17, 3.05]]}, {"site": "Sn", "mean": 3.03, "tensor": [[2.89, 0, 0], [0, 3.03, 0.05], [0, -0.14, 3.17]]}, {"site": "Se", "mean": -1.94, "tensor": [[-1.63, 0, 0], [0, -2.03, 0.18], [0, 0.11, -2.15]]}, {"site": "S1", "mean": -2.03, "tensor": [[-1.7, 0, 0], [0, -2.43, 0.31], [0, 0.26, -1.95]]}, {"site": "S2", "mean": -2.02, "tensor": [[-2.26, -0.18, 0.11], [-0.05, -1.69, -0.28], [0.09, -0.11, -2.12]]}], "infrared_active_frequencies_cm-1": [62, 62, 63, 75, 79, 92, 99, 105, 109, 129, 130, 142, 145, 146, 155, 165, 165, 172, 181, 186, 188, 191, 194, 203, 216, 221, 333, 343, 344, 357, 358], "permittivity_that_each_adds": [0.0, 0.09, 0.62, 0.23, 0.83, 0.01, 0.04, 0.11, 0.06, 0.14, 0.08, 0.02, 0.0, 0.07, 0.09, 0.03, 0.03, 0.38, 0.1, 0.31, 0.35, 0.92, 0.55, 0.19, 0.0, 0.0, 0.02, 0.05, 0.17, 0.05, 0.11], "other_optical_frequencies_cm-1": [36, 58, 86, 141, 158, 169, 202, 353], "highest_polar_longitudinal_frequency_cm-1": 373}, "ground_state": {"method": "r²SCAN+rVV10", "program": "dft", "energy_above_hull_meV_per_atom": 42, "magnetic_order": "none"}, "notes_on_the_results": {"notes": ["Of the 5.66 that the ions add to the mean permittivity, 0.92 comes from the vibration at 191 cm⁻¹ (kinetic energy 68% S, 14% Sn and 12% Sr), 0.83 from that at 79 cm⁻¹ (73% Sr and 14% Sn) and 0.62 from that at 63 cm⁻¹ (75% Sr and 10% Sn). The polar vibrations' mean frequency, weighted by what each adds and taken over inverse squares, is 110 cm⁻¹.", "The lowest optical vibration's kinetic energy is 75% Sr and 16% S, and the highest one's 80% S and 19% Sn."]}, "run_times": {"this_property": ["r²SCAN+rVV10 finite-difference Γ-point phonons with their ground state (14 atoms, 48 k-points): 1.8 min on 16 vCPUs (AMD EPYC).", "r²SCAN DFPT permittivity and Born charges with their ground state (14 atoms, 48 k-points, further k-points of its own for the field's response): 13 s on 16 vCPUs (AMD EPYC).", "Together these used 31 vCPU-minutes."]}}